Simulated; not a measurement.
{"formula": "CuMg30FeO32", "space_group": "P4/mmm", "property": "relaxed structure and formation energy", "method": {"name": "r²SCAN+U (U = 2.5 eV on Fe)", "program": "dft", "known_error": "On oxides and halides with a U in our tests, it missed measured formation enthalpies by 0.03 eV per atom and volumes by 1% on average. Its competing phases and elements may have used any of our builds. Put on one zero, their energies agreed within 0.13 meV per atom in nine of ten, but about one magnetic run in fifty ended in another state."}, "notes": ["A learned potential took the relaxation's first steps, and DFT finished it. No distortion of lower symmetry was looked for, except any that an order of spins or orbitals brings, so the crystal may be unstable against one.", "The hull is built from a list of measured and predicted phases of these elements, in the same method. Most of those were relaxed by a learned potential and then loosely by DFT, which in a few left the potential's cell as it was.", "The energies of the metals with a U, and of O₂, F₂ and Cl₂, each have a shift that is fitted to measured formation enthalpies.", "A label such as Mg1 counts that element's sites, in the structure's order.", "The formation energy is relative to fcc Cu, hcp Mg, Fe's fitted energy and O₂'s fitted energy.", "Our list of phases has no other structure of this formula, so none was compared.", "The relaxed crystal is itself among the listed phases, one from the Materials Project.", "r²SCAN binds monovalent Cu in oxides too weakly against divalent Cu and the metal, by about 0.1 eV for each Cu atom in our test against measurement. So it makes Cu₂O unstable against CuO and Cu, though the real one is stable.", "r²SCAN+U can choose the wrong magnetic order, or give one to a crystal that really has none."], "caution": "Some of these results are doubtful; see the notes after them.", "structure": {"cell": {"a": 8.408, "c": 8.449}, "sites": [["Cu", "1a", 0, 0, 0], ["Mg", "1c", 0.5, 0.5, 0], ["Mg", "1d", 0.5, 0.5, 0.5], ["Mg", "2e", 0, 0.5, 0.5], ["Mg", "2f", 0, 0.5, 0], ["Mg", "4j", 0.2494, 0.2494, 0], ["Mg", "4k", 0.2497, 0.2497, 0.5], ["Mg", "8s", 0.2495, 0, 0.251], ["Mg", "8t", 0.2499, 0.5, 0.2502], ["Fe", "1b", 0, 0, 0.5], ["O", "2g", 0, 0, 0.2618], ["O", "2h", 0.5, 0.5, 0.249], ["O", "4i", 0, 0.5, 0.2473], ["O", "4l", 0.247, 0, 0], ["O", "4m", 0.2588, 0, 0.5], ["O", "4n", 0.2492, 0.5, 0], ["O", "4o", 0.2511, 0.5, 0.5], ["O", "8r", 0.2495, 0.2495, 0.2495]], "relaxed_in": "r²SCAN+U (U = 2.5 eV on Fe)", "before_relaxation": {"source": "a calculated one from the Materials Project", "space_group": "P4/mmm", "cell": {"a": 8.538, "c": 8.521}, "sites": [["Cu", "1a", 0, 0, 0], ["Mg", "1c", 0.5, 0.5, 0], ["Mg", "1d", 0.5, 0.5, 0.5], ["Mg", "2e", 0, 0.5, 0.5], ["Mg", "2f", 0, 0.5, 0], ["Mg", "4j", 0.2495, 0.2495, 0], ["Mg", "4k", 0.2496, 0.2496, 0.5], ["Mg", "8s", 0.2504, 0, 0.2497], ["Mg", "8t", 0.2499, 0.5, 0.2502], ["Fe", "1b", 0, 0, 0.5], ["O", "2g", 0, 0, 0.2564], ["O", "2h", 0.5, 0.5, 0.2498], ["O", "4i", 0, 0.5, 0.2492], ["O", "4l", 0.2524, 0, 0], ["O", "4m", 0.256, 0, 0.5], ["O", "4n", 0.25, 0.5, 0], ["O", "4o", 0.2506, 0.5, 0.5], ["O", "8r", 0.2494, 0.2494, 0.2496]]}}, "values": {"formation_energy_eV_per_atom": -2.917, "energy_above_hull_meV_per_atom": 20, "band_gap_eV": 0.11, "density_g_per_cm3": 3.78, "volume_Å3_per_atom": 9.33, "magnetic_order": "ferromagnetic", "kind_of_order_is_decided_in_this_method": false, "net_moment_μB_per_formula_unit": 5.0, "dimensions_of_bonding": 3, "is_polar": false, "nearest_neighbours_Å": {"Fe–O": 2.01, "Mg–O": 2.03, "Cu–O": 2.08}, "neighbours": {"Cu": "6 O (4 at 2.08 and 2 at 2.21 Å) [CuO₆ octahedron]", "Mg1, Mg2, Mg3, Mg4, Mg5, Mg6, Mg7 and Mg8": "6 O at 2.03 to 2.13 Å [MgO₆ octahedron]", "Fe": "6 O (2 at 2.01 and 4 at 2.18 Å) [FeO₆ octahedron]", "O1": "1 Fe at 2.01 Å, 4 Mg at 2.10 Å and 1 Cu at 2.21 Å", "O2, O3, O6, O7 and O8": "6 Mg at 2.09 to 2.13 Å", "O4": "1 Cu at 2.08 Å and 5 Mg (2 at 2.10, 2 at 2.12 and 1 at 2.13 Å)", "O5": "5 Mg (1 at 2.03, 2 at 2.10 and 2 at 2.11 Å) and 1 Fe at 2.18 Å"}, "shortest_distances_of_other_pairs_Å": {"Cu–Mg": 2.97, "Mg–Mg": 2.97, "Mg–Fe": 2.97}, "lowest_mixture_of_other_formulas": [{"formula": "MgO", "space_group": "Fm-3m", "share_of_atoms": 0.922, "formation_energy_eV_per_atom": -3.047, "structure_is_from": "the Materials Project"}, {"formula": "MgFe2O4", "space_group": "P4_122", "share_of_atoms": 0.055, "formation_energy_eV_per_atom": -2.111, "structure_is_from": "the Materials Project"}, {"formula": "CuO", "space_group": "C2/c", "share_of_atoms": 0.016, "formation_energy_eV_per_atom": -0.845, "structure_is_from": "the Materials Project"}, {"formula": "Cu", "share_of_atoms": 0.008}], "energy_above_that_mixture_meV_per_atom": 20}, "notes_on_the_results": {"notes": ["Another state ties with parallel spins, which are shown by convention.", "Through its 6 O, Cu shares edges with 12 Mg, and corners with 4 Mg and 2 Fe. Through its 6 O, each Mg shares edges with 0 to 1 Cu, 10 to 12 Mg and 0 to 1 Fe, and corners with 0 to 2 Cu, 4 to 6 Mg (Mg–O–Mg 175 to 180°) and 0 to 2 Fe. Through its 6 O, Fe shares edges with 12 Mg, and corners with 2 Cu and 4 Mg.", "The magnetic order is undecided, since the lowest states are too close to rank with confidence.", "Occupations of the d shells' natural orbitals, out of 1 for each spin, with U = 2.5 eV on Fe: Fe, majority 1.00 × 4, 0.99 and minority 0.96, 0.16, 0.09, 0.05 × 2.", "The electrons with a U may settle in several states, and this is the lowest that a search found in this cell.", "Whether the band gap is direct is left open, since the calculated cell is nearly 32 copies of a smaller one, whose bands it folds together.", "The crystal has moments on Cu, which has no U, and in our tests on such compounds so narrow a gap in r²SCAN+U was typically a seventh of HSE06's."]}, "run_times": {"relaxation_and_ground_state": ["The learned potential PET-OMat, first guess at the structure, which DFT may not use (64 atoms): 14 s on 4 vCPUs (AMD EPYC).", "r²SCAN+U single point, 18 runs: from 13 s (64 atoms, 3×3×3 k-mesh, spin-polarised, light settings) to 83 s (64 atoms, 5×5×5 k-mesh, spin-polarised) on 16 vCPUs, summing to 11 min.", "r²SCAN+U search for the lowest filling of the orbitals (64 atoms, 4 k-points, spin-polarised, light settings): 5.8 min on 16 vCPUs (AMD EPYC).", "r²SCAN+U search for the lowest filling of the orbitals (64 atoms, 4 k-points, spin-polarised, light settings): 82 s on 4 vCPUs (Intel Xeon).", "r²SCAN+U single point, 2 runs (64 atoms, 3×3×3 k-mesh, spin-polarised): 29 to 35 s each on 16 vCPUs (AMD EPYC).", "r²SCAN+U relaxation (64 atoms, 5×5×5 k-mesh, spin-polarised, 12 steps): 2.6 min on 16 vCPUs (AMD EPYC).", "r²SCAN+U single point with band energies, 2 runs (64 atoms, 96 k-points, spin-polarised): 44 s (bands at 22 k-points) and 3.0 min (bands at 46 k-points) on 16 vCPUs.", "Together these used 6.5 vCPU-hours."]}}